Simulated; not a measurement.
{"formula": "K2ThRe2N6", "space_group": "C2/m", "property": "band gap", "method": {"name": "HSE06, without phonons or spin–orbit coupling, but for the values that name the coupling", "program": "dft", "known_error": "In our tests on 150 semiconductors to which it gave 1 to 4 eV, HSE06 missed the measured gap by 0.3 eV on average, and was up to about 1 eV too narrow in ionic ones."}, "notes": ["HSE06's band edges were sought on its k-mesh, at points where the ground state's bands lie at or near their edges, and where its own levels pointed to a narrower gap. So a place that symmetry doesn't fix is usually taken from those bands, and is only rough.", "The change that spin–orbit coupling makes to the gap is from HSE06 made self-consistent with it.", "Coordinates of k are in the reciprocal axes of the conventional cell."], "structure": {"cell": {"a": 10.8, "b": 6.239, "c": 7.373, "beta": 122.57}, "sites": [["K", "4i", 0.2064, 0, 0.6778], ["Th", "2a", 0, 0, 0], ["Re", "4i", 0.4564, 0, 0.2917], ["N", "4i", 0.2631, 0, 0.1524], ["N", "8j", 0.0336, 0.2615, 0.2626]], "relaxed_in": "r²SCAN", "starting_structure": "a calculated one from the Alexandria database"}, "values": {"band_gap_eV": 2.27, "gap_type": "indirect", "valence_top_at": "near k = (0.12, 0, 0.23)", "conduction_bottom_at": "zone-boundary point k = (0.5, 0.5, 0)", "least_direct_gap_eV": 2.59, "least_direct_gap_at": "zone-boundary point k = (0.5, 0.5, 0)", "band_gap_with_spin_orbit_eV": 2.23, "least_direct_gap_with_spin_orbit_eV": 2.51}, "ground_state": {"method": "r²SCAN", "program": "dft", "energy_above_hull_meV_per_atom": 44, "band_gap_eV": 1.53, "band_gap_with_spin_orbit_eV": 1.5, "magnetic_order": "none"}, "run_times": {"this_property": ["HSE06 single point with band energies, 2 runs (11 atoms): 12 s (3×3×3 k-mesh, bands at 2 k-points) and 21 s (45 k-points, bands at 6 k-points) on 16 vCPUs (Intel Xeon).", "HSE06+SOC single point with band energies (11 atoms, 3×3×3 k-mesh, bands at 2 k-points): 1.7 min on 16 vCPUs (Intel Xeon).", "Together these used 36 vCPU-minutes."]}}